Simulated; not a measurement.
{"formula": "Ac3Cu2MnO9", "space_group": "P-3m1", "property": "relaxed structure and formation energy", "method": {"name": "r²SCAN+U (U = 1.7 eV on Mn)", "program": "dft", "known_error": "On oxides and halides with a U in our tests, it missed measured formation enthalpies by 0.03 eV per atom and volumes by 1% on average."}, "notes": ["A learned potential took the relaxation's first steps, and DFT finished it. No distortion of lower symmetry was looked for, except any that an order of spins or orbitals brings, so the crystal may be unstable against one.", "The values with spin–orbit coupling rest on a further run, with no atom moved and the spins started along c. All the others leave it out.", "The hull is built from a list of measured and predicted phases of these elements, in the same method. Most of those were relaxed by a learned potential and then loosely by DFT, which in a few left the potential's cell as it was.", "The energies of the metals with a U, and of O₂, F₂ and Cl₂, each have a shift that is fitted to measured formation enthalpies.", "A label such as Ac1 counts that element's sites, in the structure's order.", "The formation energy is relative to fcc Cu, Mn's fitted energy, fcc Ac and O₂'s fitted energy.", "Our list of phases has no other structure of this formula, so none was compared.", "r²SCAN binds monovalent Cu in oxides too weakly against divalent Cu and the metal, by about 0.1 eV for each Cu atom in our test against measurement. So it makes Cu₂O unstable against CuO and Cu, though the real one is stable.", "Actinium has no stable isotope, so this crystal is radioactive.", "Its gap is called direct or indirect in the zone of the magnetic cell, which is twice as large as the crystal's primitive cell and folds its bands.", "r²SCAN+U can choose the wrong magnetic order, or give one to a crystal that really has none."], "caution": "Some of these results are doubtful; see the notes after them.", "structure": {"cell": {"a": 5.548, "c": 6.809}, "sites": [["Cu", "2d", "1/3", "2/3", 0.3348], ["Mn", "1a", 0, 0, 0], ["Ac", "1b", 0, 0, 0.5], ["Ac", "2d", "1/3", "2/3", 0.8305], ["O", "3f", 0.5, 0, 0.5], ["O", "6i", 0.1622, 0.8378, 0.1614]], "relaxed_in": "r²SCAN+U (U = 1.7 eV on Mn)", "before_relaxation": {"source": "a calculated one from the Alexandria database", "space_group": "P-3m1", "cell": {"a": 5.591, "c": 6.86}, "sites": [["Cu", "2d", "1/3", "2/3", 0.3349], ["Mn", "1a", 0, 0, 0], ["Ac", "1b", 0, 0, 0.5], ["Ac", "2d", "1/3", "2/3", 0.8304], ["O", "3f", 0.5, 0, 0.5], ["O", "6i", 0.1632, 0.8368, 0.1629]]}}, "values": {"formation_energy_eV_per_atom": -2.608, "energy_above_hull_meV_per_atom": 0, "band_gap_eV": 0.09, "gap_is_direct": false, "least_direct_gap_eV": 0.31, "density_g_per_cm3": 9.21, "volume_Å3_per_atom": 12.1, "magnetic_order": "antiferromagnetic", "kind_of_order_is_decided_in_this_method": true, "net_moment_μB_per_formula_unit": 0.0, "formation_energy_with_spin_orbit_eV_per_atom": -2.602, "band_gap_with_spin_orbit_eV": 0.09, "dimensions_of_bonding": 3, "is_polar": false, "nearest_neighbours_Å": {"Mn–O": 1.91, "Cu–O": 1.96, "Ac–O": 2.76}, "neighbours": {"Cu": "6 O (3 at 1.96 and 3 at 2.02 Å) [CuO₆ octahedron]", "Mn": "6 O at 1.91 Å [MnO₆ octahedron]", "Ac1": "12 O (6 at 2.77 and 6 at 2.78 Å) [AcO₁₂ cuboctahedron]", "Ac2": "12 O (3 at 2.76, 6 at 2.78 and 3 at 2.79 Å) [AcO₁₂ cuboctahedron]", "O1": "2 Cu at 1.96 Å (180° apart) and 4 Ac (2 at 2.76 and 2 at 2.77 Å)", "O2": "1 Mn at 1.91 Å, 1 Cu at 2.02 Å (Mn–O–Cu 180°) and 4 Ac (3 at 2.78 and 1 at 2.79 Å)"}, "shortest_distances_of_other_pairs_Å": {"Cu–Ac": 3.37, "Mn–Ac": 3.4, "Cu–Cu": 3.91, "Ac–Ac": 3.91, "Cu–Mn": 3.93}, "lowest_mixture_of_other_formulas": [{"formula": "Ac4Cu3MnO12", "space_group": "Im-3m", "share_of_atoms": 0.667, "formation_energy_eV_per_atom": -2.542, "structure_is_from": "Alexandria"}, {"formula": "Ac2CuMnO6", "space_group": "C2/m", "share_of_atoms": 0.333, "formation_energy_eV_per_atom": -2.718, "structure_is_from": "Alexandria"}], "energy_above_that_mixture_meV_per_atom": -7}, "notes_on_the_results": {"notes": ["Through its 6 O, Cu shares faces with 8 Ac, and corners with 3 Cu (Cu–O–Cu 180°) and 3 Mn. Through its 6 O, Mn shares faces with 8 Ac, and corners with 6 Cu. Through its 12 O, Ac1 shares faces with 6 Cu, 2 Mn and 6 Ac, and corners with 12 Ac. Through its 12 O, Ac2 shares faces with 5 Cu, 3 Mn and 6 Ac, and corners with 12 Ac.", "The relaxed crystal is itself among the listed phases, one from Alexandria.", "In its magnetic order, a distortion strains the crystal by up to 1.4% and shifts atoms by up to 0.04 Å, which is averaged out in the structure that is given. Before that averaging, Cu has 6 O at 1.94 to 2.08 Å.", "Occupations of the d shells' natural orbitals, out of 1 for each spin, with U = 1.7 eV on Mn: Mn, majority 0.99 × 3, 0.54, 0.52 and minority 0.31, 0.29, 0.13, 0.12 × 2.", "The electrons with a U may settle in several states, and this is the lowest that a search found in this cell.", "Spin–orbit coupling changes the gap by at most a third, and on average narrows the direct gaps by under a third of the least one, so the bands are taken not to be inverted by it. Its band edges weren't searched for again with spin–orbit coupling, so its gap with that may be too wide.", "The crystal has moments on Cu, which has no U, and in our tests on such compounds so narrow a gap in r²SCAN+U was typically a seventh of HSE06's."]}, "run_times": {"relaxation_and_ground_state": ["The learned potential PET-OMat, first guess at the structure, which DFT may not use (15 atoms): 11 s on 4 vCPUs (AMD EPYC).", "r²SCAN+U single point, 23 runs: from 37 s (15 atoms, 135 k-points, light settings) to 4.3 min (15 atoms, 135 k-points, spin-polarised, light settings) on 4 vCPUs (Intel Xeon), summing to 34 min.", "r²SCAN+U single point, 9 runs (spin-polarised): from 31 s (30 atoms, 72 k-points, light settings) to 2.0 min (30 atoms, 120 k-points) on 16 vCPUs (Intel Xeon), summing to 9.2 min.", "r²SCAN+U search for the lowest filling of the orbitals, 3 runs (spin-polarised, light settings): from 79 s (30 atoms, 8 k-points) to 2.5 min (15 atoms, 18 k-points) on 4 vCPUs (Intel Xeon), summing to 6.3 min.", "r²SCAN+U relaxation, 3 runs (spin-polarised): from 4.0 min (15 atoms, 288 k-points, 7 steps) to 14 min (30 atoms, 120 k-points, 8 steps) on 16 vCPUs (Intel Xeon), summing to 22 min.", "r²SCAN+U single point with band energies, 4 runs (30 atoms, spin-polarised): from 71 s (36 k-points, bands at 13 k-points) to 3.7 min (120 k-points, bands at 122 k-points) on 16 vCPUs (Intel Xeon), summing to 9.5 min.", "r²SCAN+U+SOC single point with band energies (30 atoms, 36 k-points, bands at 13 k-points): 11 min on 16 vCPUs (Intel Xeon).", "Together these used 17 vCPU-hours."]}}